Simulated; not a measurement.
{"formula": "Ag2GaAlO4", "space_group": "P-3m1", "property": "Raman spectrum", "method": {"name": "harmonic modes at Γ, from force constants, Born charges and Raman tensors by perturbation theory in r²SCAN, with Placzek's formula for a powder's areas at 532 nm and 300 K, off resonance", "program": "The DFT code, with our own scripts for the modes, their symmetries and their areas", "known_error": "In our tests on 40 insulators, half of 110 measured Raman lines were met within 1.4%, and nine in ten within 7%; the line of largest area was the one that is measured strongest in 8 of 10 crystals (whose spectra we took from memory), and no efficiency was set against a measured one."}, "notes": ["Strongest means of largest area. Widths aren't calculated, and a narrow line may stand taller.", "Only a few kinds of bond are examined in naming a mode's motion, so it may also stretch others.", "The remaining notes are on the crystal's structure and ground state.", "r²SCAN puts Cu's and Ag's filled d levels too high, so such a compound's gap is typically 0.8 to 1.5 eV too narrow, and can close."], "caution": "Some of these results are doubtful; see the notes after them.", "values": {"lines_allowed_by_symmetry": 6, "strongest_line_cm-1": 688, "strongest_line_percent_of_area": 66, "strongest_line_efficiency_1e-9_per_cm_per_sr": 270, "total_efficiency_1e-9_per_cm_per_sr": 400, "lines": [{"frequency_cm-1": 57, "symmetry": "Eg", "area_percent_of_strongest": "<1", "kinetic_energy_and_motion": "Ag 100%"}, {"frequency_cm-1": 193, "symmetry": "A1g", "area_percent_of_strongest": 2, "kinetic_energy_and_motion": "Ag 96%"}, {"frequency_cm-1": 373, "symmetry": "Eg", "area_percent_of_strongest": "<1", "kinetic_energy_and_motion": "O 100%; stretches Ga–O"}, {"frequency_cm-1": 407, "symmetry": "Eg", "area_percent_of_strongest": 7, "kinetic_energy_and_motion": "O 100%; stretches Al–O"}, {"frequency_cm-1": 688, "symmetry": "A1g", "area_percent_of_strongest": 100, "kinetic_energy_and_motion": "O 100%"}, {"frequency_cm-1": 722, "symmetry": "A1g", "area_percent_of_strongest": 41, "kinetic_energy_and_motion": "O 96%"}], "optical_modes_by_where_symmetry_allows_them": {"Raman": "3A1g + 3Eg", "infrared": "4A2u + 4Eu"}, "mean_electronic_permittivity": 5.44}, "structure": {"cell": {"a": 2.931, "c": 12.349}, "sites": [["Ag", "2d", "1/3", "2/3", 0.253], ["Ga", "1a", 0, 0, 0], ["Al", "1b", 0, 0, 0.5], ["O", "2d", "1/3", "2/3", 0.0827], ["O", "2d", "1/3", "2/3", 0.4238]], "relaxed_in": "r²SCAN", "starting_structure": "a calculated one from the Open Quantum Materials Database"}, "ground_state": {"method": "r²SCAN", "program": "dft", "energy_above_hull_meV_per_atom": 8, "magnetic_order": "none"}, "notes_on_the_results": {"notes": ["In the vibration at 688 cm⁻¹, with the largest move of an atom taken as 0.1 Å, the first-order changes of length include +0.03 Å for Al–O (1.94 Å long), +0.05 Å for Ga–O (1.98 Å long) and −0.10 to −0.05 Å for Ag–O (2.10 to 2.11 Å long).", "For the three strongest lines, the sites with at least 15% of the kinetic energy are: O1 (75%) and O2 (24%) in the A1g line at 688 cm⁻¹; O2 (74%) and O1 (22%) in the A1g line at 722 cm⁻¹; O2 (98%) in the Eg line at 407 cm⁻¹. An element's sites are numbered in the structure's order.", "With a least direct gap of only 2.70 eV in r²SCAN, the Raman strengths are rough, and in our test a gap of 1.2 eV gave ZnO the wrong strongest line. They grow fast as a gap narrows, so any error in the gap shows in them, and a laser of 2.33 eV that is near the real gap, or above it, gives other strengths, by resonance.", "A separate calculation of its harmonic spectrum, by frozen waves, found no imaginary mode at its own wavevectors."]}, "run_times": {"this_property": ["r²SCAN DFPT Γ-point phonons, permittivity and Born charges with their ground state (8 atoms, 225 k-points, further k-points of its own for the field's response): 18 s on 16 vCPUs (AMD EPYC).", "r²SCAN DFPT Raman tensors and χ⁽²⁾ with their ground state (8 atoms, 128 k-points, further k-points of its own for the field's response): 33 s on 16 vCPUs (AMD EPYC).", "Together these used 14 vCPU-minutes."]}}